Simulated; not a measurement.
{"formula": "Na2(OH)Cl", "space_group": "P2_1/m", "property": "band gap", "method": {"name": "HSE06, without phonons or spin–orbit coupling, but for the values that name the coupling", "program": "dft", "known_error": "In our tests on crystals other than halides to which it gave 4 to 6 eV, HSE06 missed 14 measured band gaps by 0.4 eV on average, nearly always too narrow, and 28 edges of absorption by as much, either way."}, "structure": {"cell": {"a": 5.832, "b": 3.634, "c": 7.267, "beta": 102.1}, "sites": [["Na", "2e", 0.189, 0.25, 0.4392], ["Na", "2e", 0.2094, 0.25, 0.8712], ["O", "2e", 0.7977, 0.25, 0.3461], ["H", "2e", 0.6304, 0.25, 0.2997], ["Cl", "2e", 0.7089, 0.25, 0.8291]], "relaxed_in": "r²SCAN", "starting_structure": "a calculated one, made by putting other elements into a structure from the Materials Project or the Crystallography Open Database and relaxing it with the learned potential PET-OMat"}, "values": {"band_gap_eV": 5.65, "gap_type": "direct", "valence_top_at": "Γ", "conduction_bottom_at": "Γ", "least_direct_gap_eV": 5.65, "band_gap_with_spin_orbit_eV": 5.65}, "ground_state": {"method": "r²SCAN", "program": "dft", "energy_above_hull_meV_per_atom": 2, "band_gap_eV": 4.69, "magnetic_order": "none"}, "notes_on_the_results": {"notes": ["Spin–orbit coupling doesn't change the gap in r²SCAN on this structure, and so is taken not to change HSE06's."]}, "run_times": {"this_property": ["HSE06 single point with band energies (10 atoms, 36 k-points, bands at 4 k-points): 11 s on 16 vCPUs (AMD EPYC).", "r²SCAN+SOC single point with band energies (10 atoms, 72 k-points, with a search for the band edges over many further k-points): 8 s on 16 vCPUs (AMD EPYC).", "Together these used 5.1 vCPU-minutes.", "Of these, the runs added for a study of the band edges with spin–orbit coupling (methods run: r²SCAN+SOC) used 2.1 vCPU-minutes.", "A calculation may also rest on runs that weren't added for it."]}}